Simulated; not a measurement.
{"property": "adsorption energy", "adsorbate": "H2O", "adsorbate_name": "water", "adsorbate_formula": "H2O", "surface": "bare Pd(111)", "series": ["Adsorption of the hydrides of C, N, O and F on bare Pd(111), changing the element", "Adsorption of water and the alcohols, ROH, on bare Pd(111), changing the group R", "Adsorption of OHx on bare Pd(111), changing the number of H", "Adsorption of oxidants on bare Pd(111), changing the oxidant", "Adsorption of H2O on the close-packed faces of bare metals, changing the metal"], "definition": "The energy of the slab with one adsorbate, less those of the relaxed clean slab and the free adsorbate, so that a negative one means binding. It has no zero-point, thermal or spin–orbit term.", "method": "Plane-wave PAW DFT, with a dipole correction and Gaussian smearing of 0.2 eV, extrapolated to none. r²SCAN+rVV10 relaxed the slabs at a cutoff of 570 eV with a shifted 2×2 mesh, and their energies are single points with a shifted 3×3 mesh. rev-vdW-DF2, vdW-DF2 and RPBE each relaxed the lowest structure and its references again, with no search of its own (so a looser form may be lower in it) and with the slab scaled to its own lattice, at 510 eV (570 for vdW-DF2). The free adsorbate is in a box, at Γ with 0.01 eV of smearing. The DFT code's cutoffs are the middle of a smooth edge, and its single points have its search for lower electronic states. The slab's runs have no spin, though r²SCAN+rVV10 would lower the clean one's free energy at this smearing by 0.43 eV by making it magnetic, which is probably an artefact.", "slab": "The slab was cut from the bulk crystal, with 4 atomic layers. The lowest 2 are held at the bulk's places. Its cell has 64 Pd, and one adsorbate on one side, which is 0.95 per nm².", "search": "The learned potential PET-MAD with D3 and another learned potential proposed poses from 208 starts and 24 further moves. DFT took a few steps in 10 trials, and went on to relax 4. The search was for the whole molecule, and didn't look for its reactions, whose products may lie much lower. Starts were put in contact, so a barrier may lie between the gas and a structure here.", "known_errors": "Against 16 measured energies of NH₃ and small organic molecules on Cu, Ag, Au and Pt, r²SCAN+rVV10 failed our check. It missed them by 0.22 eV on average (31% of their mean), always binding too strongly, and changes between like cases by 0.22 eV (42%). The other methods' errors in the energies were 11% in rev-vdW-DF2, 34% in vdW-DF2 and 55% in RPBE (4 cases). Against the RPA on its own structures, on Cu, Ru, Mo and TiN, r²SCAN+rVV10 bound molecules more strongly by 0.42 eV on average (44%, in 38 cases), and atoms and radicals by 0.45 eV (12%, in 17). rev-vdW-DF2 did so by 21% and 13%. In 70 random cases, two searches that were at least as thorough as this one differed by over 0.05 eV in five (by up to 1.2 eV, or about 50%), and in a sixth only one of them found a minimum with the molecule whole. So a lower structure is missed in a few per cent or more. In 25 cases, 1.3 to 2 times the area moved the energy by 0.02 eV on average (1%), and 0.19 at most. On ten metallic faces two more held layers moved CO's and O's energies by 0.06 eV on average (2%), and by 0.13 at most.", "adsorption_energy_eV": {"r²SCAN+rVV10": -0.52, "rev-vdW-DF2": -0.4, "vdW-DF2": -0.31, "RPBE": -0.07}, "agreement": "The 4 functionals agree on the sign. They span 0.45 eV, or 87% of r²SCAN+rVV10's value.", "in_r²SCAN+rVV10": {"geometry": {"about": "A bond here is a distance within 0.4 Å of the sum of two covalent radii, or 0.3 Å with H.", "binding": "Its O is bonded to 1 Pd of the surface.", "bonds_to_the_surface": {"adsorbate O (which had bonds to 2 H) to surface Pd": {"ang": [2.32], "bond_index_ICOBI": [0.15]}}, "height_of_its_lowest_O_over_the_outermost_Pd_ang": 2.36, "its_most_changed_bonds_free_and_adsorbed_ang": {"O–H": [[0.96, 0.967], [0.96, 0.967]]}, "angles_free_and_adsorbed_deg": {"at its bonded O": [[104.4], [104.9]]}, "largest_move_in_the_slab_but_for_H_ang": {"Pd": 0.05}, "shortest_distance_to_its_periodic_images_ang": 9.54}, "parts_of_the_energy_eV": {"straining_the_slab": 0.01, "straining_the_adsorbate": 0.0, "joining_the_two_in_those_shapes": -0.53}, "rVV10's_term_within_the_whole_eV": -0.14, "bader_charges_e": {"net_on_the_adsorbate's_atoms": 0.06, "at_its_closest_bonds_before_and_after": {"adsorbate O (which had bonds to 2 H)": [-1.14, -1.13], "surface Pd": [-0.03, 0.1]}}, "dipole_of_the_free_adsorbate_debye": 1.84, "work_function_clean_and_covered_eV": [5.33, 4.91], "d_band_centre_of_the_clean_site_from_the_fermi_level_eV": {"Pd": -1.82}, "vibrations": {"about": "Harmonic and unscaled. The slab is fixed. Modes against the surface are rough, and those under 100 cm⁻¹ aren't listed.", "free_per_cm": [3914, 3808, 1639], "adsorbed_per_cm": [3792, 3693, 1603, 458, 454, 198], "change_of_zero_point_energy_on_adsorption_eV": 0.06}, "structure": {"about": "In Å, from the slab's nearest atom, with z along the outward normal.", "cell_ang": [[11.004, 0.0, 0.0], [-5.502, 9.529, 0.0], [0.0, 0.0, 24.0]], "adsorbate": ["O -0.12 -0.13 2.32", "H 0.04 -1.07 2.45", "H -1.07 -0.01 2.45"], "nearest_atoms_of_the_slab": ["Pd 0.00 0.00 0.00", "Pd -2.77 -0.01 -0.05", "Pd 1.38 -2.40 -0.05", "Pd -1.39 -2.40 -0.05", "Pd -1.39 2.39 -0.05", "Pd 2.76 -0.01 -0.05", "Pd 1.38 2.39 -0.05", "Pd -0.01 -4.77 -0.04", "Pd -4.13 -2.39 -0.04", "Pd -4.13 2.38 -0.04"]}}, "as_the_other_functionals_relaxed_it": {"rev-vdW-DF2": {"lattice_longer_by_percent": 0.6, "bond_from_its_O_to_Pd_ang": 2.36}, "vdW-DF2": {"lattice_longer_by_percent": 5.1, "binding": "Its O is near enough to the surface's Pd for a long or partial bond.", "distance_from_its_O_to_Pd_ang": 2.51}, "RPBE": {"lattice_longer_by_percent": 2.3, "binding": "Its O is near enough to the surface's Pd for a long or partial bond.", "distance_from_its_O_to_Pd_ang": 2.65}}, "orbital_levels_from_the_vacuum_eV": {"about": "An empty level within 1.2 eV of the vacuum is left out.", "r²SCAN+rVV10": {"free_adsorbate": {"highest_filled": -7.59}}}, "runs_below": "They are those on the slab with its adsorbate, and any that ran out of memory. The references' had like inputs, and are left out with their warnings. The first steps were stopped after six on purpose, which the DFT code can call a failure.", "run_times": ["relaxations with a learned potential, and not DFT (67 atoms): 15 s on one shared H100.", "search for poses with the learned potential PET-MAD-S 1.6.0 and D3 (67 atoms): 441 s on 16 vCPUs (AMD EPYC).", "r²SCAN+rVV10 first steps from several poses in the DFT code, 3 runs (67 atoms): 458 to 916 s each on 8 vCPUs (AMD EPYC, Intel Xeon).", "r²SCAN+rVV10 relaxation, 3 runs (67 atoms): 83 to 309 s each on 8 vCPUs (AMD EPYC, Intel Xeon).", "r²SCAN+rVV10 forces at displaced structures, for vibrations, in the DFT code, 2 runs (67 atoms): 1,122 to 1,303 s each on 8 vCPUs (AMD EPYC).", "r²SCAN+rVV10 single point, 3 runs (67 atoms): 316 to 842 s each on 8 vCPUs (AMD EPYC).", "rev-vdW-DF2 relaxation (67 atoms): 133 s on 8 vCPUs (AMD EPYC).", "rev-vdW-DF2 single point (67 atoms): 97 s on 8 vCPUs (AMD EPYC).", "vdW-DF2 relaxation (67 atoms): 183 s on 8 vCPUs (AMD EPYC).", "vdW-DF2 single point (67 atoms): 72 s on 8 vCPUs (AMD EPYC).", "RPBE relaxation (67 atoms): 175 s on 8 vCPUs (AMD EPYC).", "RPBE single point (67 atoms): 97 s on 8 vCPUs (AMD EPYC)."]}